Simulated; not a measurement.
{"formula": "MgAuZn2", "space_group": "Cmcm", "property": "optical response and colour of a metal", "method": {"name": "r²SCAN", "program": "dft", "known_error": "In our tests on 21 metals, its reflectance near 633 nm missed the measured one by 4 percentage points in the median, but by 19 to 28 in copper, TiN and AuAl₂, and in an earlier test by 38 in VN."}, "notes": ["The spectrum is that of independent particles, without local fields or spin–orbit coupling. The free electrons' damping isn't calculated, but taken as 0.1 eV. The transitions between bands are smeared by 0.1 eV, and their lifetimes, which would smooth peaks and dips, are left out.", "A reflectance is a flat surface's at normal incidence, and the colour is that of its mirror reflection in daylight. They and ε are means over polarisations. The film is free-standing and has that mean ε, and the sunlight is AM1.5G. The sphere is far smaller than the wavelength, and a value for a range is a mean over photon energy.", "r²SCAN puts the filled d bands of Au too high, so any transitions from them begin too low, in a true metal by some tenths of an eV.", "The lowest plasmon is taken as the first energy at which ε₁ rises through zero with an ε₂ under 2, or under 5 if that zero is sharp. The strongest peak of energy loss can lie far higher. Over 8 eV ε₁ often grazes zero, so the plasmon can be many eV wide, and another zero could have counted. Its energy hasn't been tested against measurement."], "values": {"unscreened_plasma_energy_of_free_electrons_eV": 6.9, "least_unscreened_plasma_energy_over_polarisations_eV": 5.24, "polarisation_of_plasmon_and_onset": "along c", "lowest_plasmon_eV": 10.11, "interband_onset_eV": null, "reflectance_percent": {"450 nm": 77, "550 nm": 79, "633 nm": 77, "650 nm": 78}, "permittivity_at_633_nm": {"ε1": -20, "ε2": 18}, "interband_ε2": {"0.5 eV": 78, "0.75 eV": 61, "1 eV": 45, "1.25 eV": 38, "1.5 eV": 34, "2 eV": 18, "3 eV": 7.7, "5 eV": 3.1}, "plasmonic_quality_−ε1/ε2_at_633_nm": 1.1, "colour_CIELAB": {"L*": 91, "a*": -3, "b*": 2, "C*": 3}, "sunlight_absorbed_by_an_opaque_piece_percent": 21, "daylight_through_a_10_nm_film_percent": 20, "width_of_hyperbolic_range_eV": 0.0, "absorption_of_a_small_sphere_in_water_um2_per_um3": {"400 to 700 nm": 13, "700 to 1350 nm": 2.3}, "mean_interband_ε2_from_800_to_2500_nm": 49}, "structure": {"cell": {"a": 4.175, "b": 9.021, "c": 7.378}, "sites": [["Mg", "4c", 0, 0.0675, 0.25], ["Au", "4c", 0, 0.7687, 0.25], ["Zn", "8f", 0, 0.3683, 0.064]], "relaxed_in": "r²SCAN", "starting_structure": "a calculated one from the Alexandria database"}, "ground_state": {"method": "r²SCAN", "program": "dft", "energy_above_hull_meV_per_atom": 41, "magnetic_order": "none"}, "notes_on_the_results": {"notes": ["The free electrons' plasma energy is 6.90 eV (6.6 along a, 5.2 along b and 8.4 along c). The plasmon is given for light polarised along c, where the crystal conducts best. With the transitions between bands, the lowest plasmon lies at 10.11 eV, where that polarisation's ε₁ rises through zero and ε₂, with the free electrons' part, is 1.4.", "For light polarised along c, the ε₂ of the transitions between bands is already over 1 at 0.3 eV, the lowest energy that is looked at, so no onset is given. A clear window, in which it stays under 1 just above the plasmon, is looked for only where the plasmon lies under 5 eV.", "At 633 nm, by axis, ε is −18 + 19i along a, −16 + 24i along b and −26 + 12i along c. Depending on the polarisation, it reflects 74% along a, 71% along b and 85% along c, a contrast of 15 points by the unrounded values.", "The absorption of a small sphere of it in water has no strong, clear peak between 0.5 and 5 eV, but rises to 170 μm² per μm³ by 5 eV. The sphere's plasmon needs ε₁ near −3.5 and a small ε₂."]}, "run_times": {"this_property": ["r²SCAN single point with independent-particle optics (8 atoms, 480 k-points, 240-point k-mesh for the optics, 97 bands, k·p interpolation between the k-points): 1.7 min on 4 vCPUs (Intel Xeon)."]}}